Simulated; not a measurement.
{"formula": "Fe4O(PO4)2", "space_group": "P2_1/c", "property": "magnetic ordering temperature, exchange couplings and magnons", "method": {"name": "r²SCAN+U (U = 2.5 eV on Fe) fit to collinear orders' energies, with a classical Monte Carlo", "program": "The DFT code and UppASD 6.0.2", "known_error": "On oxides and fluorides with a U it was mostly too low, and came within a quarter of the measured ordering temperature for 7 of 9 in our first test but only 1 of 11 in a second, where it gave 0.1 to 2 times the measured one, and it was far too high for a ferromagnetic iodide."}, "notes": ["These values belong to the calculated collinear order, which may well not be the real one, and another order would have others.", "The couplings are from the energies of collinear orders, with the relaxed crystal held. 21 runs were made, in cells of up to 120 atoms. The k-meshes have 12 to 20 points.", "The model leaves out anisotropy, which can hold a collinear order against a small gain.", "The Curie–Weiss temperature is much rougher than an ordering temperature, and can have the wrong sign where couplings compete.", "A coupling's neighbours are the number of such pairs that an atom of its first site has, on average.", "With the same couplings, quantum spins S would have mean-field and Curie–Weiss temperatures (S + 1)/S times as large as these classical ones.", "With a U the couplings and magnons may still be too strong. Classical spins order too low, which can hide that in the temperature.", "An element's sites are numbered as they come in the structure.", "The remaining notes are on the crystal's structure and ground state.", "In our tests on oxides, the gap in r²SCAN with a U missed measured ones by 0.5 eV on average, and was about as often too wide as too narrow.", "r²SCAN+U can choose the wrong magnetic order, or give one to a crystal that really has none."], "caution": "Some of these results are doubtful; see the notes after them.", "values": {"curie_temperature_K": null, "mean_field_temperature_K": null, "curie_weiss_temperature_K": -135, "model_keeps_the_order": false, "magnon_bandwidth_meV": null, "mean_spins_with_what_they_induce_μB": {"Fe1": 4.0, "Fe2": 4.0, "Fe3": 4.0, "Fe4": 4.0}, "chief_couplings": [{"pair": "Fe2–Fe4", "distance_Å": 3.07, "neighbours": 1, "spins": "opposed", "J_meV": -16.2}, {"pair": "Fe2–Fe4", "distance_Å": 3.79, "neighbours": 1, "spins": "opposed", "J_meV": -2.7}, {"pair": "Fe2–Fe4", "distance_Å": 4.3, "neighbours": 1, "spins": "opposed", "J_meV": -1.0}, {"pair": "Fe1–Fe3", "distance_Å": 3.08, "neighbours": 1, "spins": "parallel", "J_meV": -0.8}, {"pair": "Fe2–Fe3", "distance_Å": 3.19, "neighbours": 1, "spins": "parallel", "J_meV": -3.1}, {"pair": "Fe2–Fe3", "distance_Å": 3.28, "neighbours": 1, "spins": "parallel", "J_meV": 1.6}, {"pair": "Fe4–Fe4", "distance_Å": 3.25, "neighbours": 1, "spins": "parallel", "J_meV": 3.2}, {"pair": "Fe1–Fe4", "distance_Å": 3.38, "neighbours": 1, "spins": "opposed", "J_meV": -18.7}, {"pair": "Fe1–Fe4", "distance_Å": 4.29, "neighbours": 1, "spins": "opposed", "J_meV": -1.6}, {"pair": "Fe1–Fe2", "distance_Å": 3.43, "neighbours": 1, "spins": "parallel", "J_meV": -12.4}, {"pair": "Fe1–Fe2", "distance_Å": 3.95, "neighbours": 1, "spins": "parallel", "J_meV": -2.7}, {"pair": "Fe3–Fe4", "distance_Å": 3.55, "neighbours": 1, "spins": "opposed", "J_meV": -11.1}, {"pair": "Fe3–Fe4", "distance_Å": 3.73, "neighbours": 1, "spins": "opposed", "J_meV": -2.7}]}, "structure": {"cell": {"a": 6.608, "b": 11.323, "c": 9.326, "beta": 104.19}, "sites": [["Fe", "4e", 0.0271, 0.1329, 0.3189], ["Fe", "4e", 0.2698, 0.119, 0.7505], ["Fe", "4e", 0.3218, 0.6037, 0.4665], ["Fe", "4e", 0.4511, 0.5935, 0.1195], ["P", "4e", 0.2033, 0.1721, 0.075], ["P", "4e", 0.2601, 0.6285, 0.8149], ["O", "4e", 0.0059, 0.1071, 0.0845], ["O", "4e", 0.0397, 0.6689, 0.742], ["O", "4e", 0.1684, 0.2013, 0.5146], ["O", "4e", 0.2564, 0.5581, 0.2383], ["O", "4e", 0.2702, 0.5064, 0.8959], ["O", "4e", 0.3236, 0.1949, 0.2398], ["O", "4e", 0.3355, 0.0969, 0.9928], ["O", "4e", 0.3655, 0.712, 0.9433], ["O", "4e", 0.3899, 0.6179, 0.6986]], "relaxed_in": "r²SCAN+U (U = 2.5 eV on Fe)", "starting_structure": "a measured one from the Crystallography Open Database"}, "ground_state": {"method": "r²SCAN+U", "program": "dft", "energy_above_hull_meV_per_atom": 5, "magnetic_order": "ferrimagnetic"}, "notes_on_the_results": {"notes": ["They are fitted to E = −Σ J e·e over pairs of unit vectors, so a positive J favours parallel spins. There are 16 couplings, out to 4.3 Å, which take in those of longer bonds. Of the couplings, 3 are too small to tell from none, and taken as none. The fit misses the energies by 0.36 meV per spin, where those energies span 27 meV per spin. So large a misfit could hide weak couplings that matter, so the results are rough.", "All of one atom's couplings add up to: Fe1 +4.29, Fe2 +3.22, Fe3 +11.5, Fe4 +57.1 meV. In such a sum each counts as positive where it favours this order. In the model, parallel spins lie 27 meV per spin above this order, with the structure held.", "Cooled in UppASD, the model ends in a spiral or canted state, 1.8 meV per spin below this order. That gain is 15.9% of the cooled state's energy. In that state the Fe2–Fe4 pairs at 3.07 Å that are opposed in this order have a mean cosine of −0.37, and the Fe1–Fe2 pairs at 3.43 Å that are parallel in this order have a mean cosine of −0.36.", "In a classical Monte Carlo (UppASD) the cooled state orders at 19 K, against 107 K in mean field. Since that state isn't the collinear order that was calculated, neither of its temperatures is given as a value. In a ferrimagnet the Curie–Weiss temperature describes only the susceptibility far above the transition, and says little about the transition itself.", "The remaining notes are on the crystal's structure and ground state.", "The lowest calculated mixture of competing phases rests on the fitted energy of Fe, with which that metal's compounds are usually off by 0.1 eV for each of its atoms, and seldom by over 0.3. Alloys and other metal-rich compounds of Fe are left out in r²SCAN+U, and one of them might lower the mixture."]}, "run_times": {"this_property": ["r²SCAN+U single point, 21 runs (spin-polarised): from 50 s (60 atoms, 20 k-points) to 3.8 min (120 atoms, 12 k-points) on 16 vCPUs (AMD EPYC), summing to 37 min.", "UppASD, classical Heisenberg Monte Carlo temperature scan with the model's ground state (16 spins and 50 couplings per cell, supercells of some thousands of spins): 38 s on 16 vCPUs (AMD EPYC).", "Together these used 10 vCPU-hours."]}}